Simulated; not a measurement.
{"material": "amorphous La₂Hf₂O₇", "defect": "electrons trapped by the film itself, singly and as a closed-shell pair", "method": "These results are calculated by density functional theory, in the hybrid HSE06 unless a key names another functional. The film is modelled by 6 periodic cells, with no surface, which were chosen from 8 for a low energy and a wide gap. First the learned potential PET-MAD-S 1.6 quenched them from the melt at about 80 K/ps, with springs to keep hot anions from pairing. r²SCAN then aged each by keeping whichever of over 100 local disturbances lowered it, and r²SCAN+rVV10 relaxed it to zero stress. Plain r²SCAN then relaxed its atoms once more. Each site is one cell, with the deepest trap that was found in it at each charge. A pair can lie elsewhere than a single carrier, or switch several bonds, so U needn't be one trap's. Our plane-wave PAW DFT code relaxed each charge at fixed volume and spin, first in r²SCAN (500 eV) from distorted starts and from the neighbouring charges' structures, and then in HSE06 (450 eV) from the best of those, at Γ. Spin–orbit coupling and zero-point motion are left out. Charged cells have Kumagai and Oba's correction, and vertical levels that of Gake et al., both in our own code, with the film's dielectric constants from perturbation theory in r²SCAN, at Γ in one to three of its cells.", "known_error": "In our tests, mostly on vacancies, H and main-group guests in oxides and nitrides, a site's thermodynamic level in HSE06 moved by 0.05 eV in VASP at the same structures (root mean square), by 0.2 in a cell four times as large, and by 0.2 with 60% more starts, which moved a mean of six sites by 0.1. Most hardly moved, and a few by 1 eV or more. Those starts moved HSE06's vertical levels by 0.4 eV, and formation energies in both HSE06 and r²SCAN by 0.2, apart from two sites in Si₃N₄. Where we compared them, HSE06's gaps of such cells lay from about 1.5 eV under measured ones (SiO₂ and AlN) to about 1 over (Nb₂O₅), so whether a level near an edge is in a real film's gap isn't settled.", "check_against_measurements": "In HSE06, eleven vertical levels in amorphous oxides were 0.9 eV from measured absorption, photoemission and detrapping energies (root mean square), which misses our bar of 0.6, though an absorption also has the attraction that these leave out. The error in a change was 1.2 eV, against 2.1 for predicting none. HSE06's thermodynamic levels in two silicate glasses failed against redox potentials in melts: under 80% of pairs were in order, and changes were worse than predicting none. A melt compensates each charge and these cells don't, and the errors follow the defect's charge, by about 1 eV for each unit.", "definitions": "A level is the Fermi level at which two relaxed charges are equal in energy, whatever barrier lies between them. A vertical level keeps the atoms of its first charge, and has no attraction between electron and hole. Each method's edges are its own highest filled and lowest empty levels of the same cell with nothing added. They can be tail states, and they and the film's own traps can lie on the miscoordinated atoms that a fast quench leaves. U is the level at which a charge gains an electron less that at which it loses one. A carrier counts as spread if under about half of it lies in a sphere of 15 atoms' volume. So small a cell can't hold a shallow, hydrogen-like state. A state with no unpaired electron is spin-restricted. Each method has its own state of each charge, which is the lowest that it found, except that one with a spread carrier has to be 0.7 eV lower to count. Charges that weren't tried can be lower, as the film itself can trap further carriers. A bond is any contact within 0.45 Å of the covalent radii's sum that no third atom bridges at over 80°. An atom's spin or share is that in its Voronoi cell.", "charges_tried": ["0", "−1", "−2"], "site": "1 of 6", "the_host_cells_atoms_by_number_of_bonds_in_r2scan": {"Hf": {"6": 19, "7": 1}, "La": {"5": 1, "6": 3, "7": 10, "8": 6}, "O": {"3": 19, "4": 50, "5": 1}}, "structure_before_relaxing_made_from_the_r2scan_host": {"lattice_angstrom": [[11.608, 0.095, 0.041], [0.098, 11.899, -0.053], [0.039, -0.054, 11.783]], "positions_angstrom": {"Hf1": [2.3, 10.76, 7.06], "Hf2": [0.79, 4.84, 4.9], "Hf3": [5.36, 8.16, 6.42], "Hf4": [9.33, 5.96, 0.59], "Hf5": [12.0, 3.34, 2.04], "Hf6": [7.18, 4.64, 6.72], "Hf7": [10.53, 9.94, 8.45], "Hf8": [11.01, 7.3, 10.28], "Hf9": [6.46, 11.43, 2.83], "Hf10": [2.31, 1.45, 9.1], "Hf11": [8.48, 4.21, 9.74], "Hf12": [7.86, 10.2, 6.38], "Hf13": [11.11, 9.93, 4.59], "Hf14": [5.86, 2.86, 3.51], "Hf15": [9.37, 4.67, 3.54], "Hf16": [5.29, 5.91, 8.94], "Hf17": [5.64, 5.4, 0.43], "Hf18": [10.75, 1.04, 11.01], "Hf19": [11.95, 11.83, 1.99], "Hf20": [5.27, 2.53, 9.49], "La21": [11.95, 7.47, 2.62], "La22": [5.07, 8.8, 0.74], "La23": [3.11, 9.66, 3.96], "La24": [3.27, 1.43, 1.13], "La25": [8.85, 1.22, 4.67], "La26": [11.21, 3.37, 7.79], "La27": [3.75, 5.93, 3.11], "La28": [5.24, 10.35, 9.31], "La29": [2.32, 4.95, -1.04], "La30": [9.91, 7.21, 6.02], "La31": [0.83, 1.23, 5.16], "La32": [8.38, 0.95, 8.76], "La33": [7.75, 7.97, 9.56], "La34": [5.32, 0.71, 6.45], "La35": [3.8, 4.11, 6.44], "La36": [8.78, 10.27, 12.15], "La37": [7.78, 2.22, 0.89], "La38": [1.71, 7.23, 7.32], "La39": [1.63, 10.26, 10.71], "La40": [7.38, 8.02, 3.5], "O41": [5.92, 3.92, 1.78], "O42": [-0.69, 1.63, 12.9], "O43": [8.58, 3.53, 7.79], "O44": [11.54, 5.56, 6.75], "O45": [3.67, 5.67, 0.75], "O46": [4.19, 15.46, 3.96], "O47": [1.38, 4.94, 2.91], "O48": [5.87, 10.18, 6.88], "O49": [4.84, 4.4, 10.46], "O50": [3.82, 1.71, 10.62], "O51": [5.62, 1.35, 1.9], "O52": [7.48, 5.73, 8.66], "O53": [8.1, 0.23, 2.09], "O54": [2.48, 5.85, 5.37], "O55": [5.7, 3.97, 8.1], "O56": [7.17, 2.68, 10.26], "O57": [1.06, -1.17, 5.42], "O58": [7.46, 10.51, 4.42], "O59": [8.72, 0.52, 11.18], "O60": [1.48, 3.27, 9.17], "O61": [9.97, 2.69, 9.98], "O62": [3.13, 11.29, 8.85], "O63": [11.04, 11.21, 0.35], "O64": [1.2, 12.61, 10.5], "O65": [1.77, 3.29, 0.6], "O66": [10.79, 6.0, 4.16], "O67": [0.92, 9.56, 8.04], "O68": [3.4, 5.74, 8.36], "O69": [8.04, 3.09, 3.33], "O70": [9.97, 9.96, 6.36], "O71": [3.36, 8.91, 6.64], "O72": [5.82, 6.83, 1.88], "O73": [8.41, 5.35, 5.27], "O74": [10.23, 4.37, 1.59], "O75": [0.47, -2.08, 2.81], "O76": [10.11, 7.82, 8.42], "O77": [3.9, 2.15, 7.91], "O78": [10.5, -0.09, 9.21], "O79": [8.98, 7.74, 11.55], "O80": [10.99, 9.3, 10.36], "O81": [1.21, 6.81, 9.69], "O82": [12.95, 1.63, 2.8], "O83": [5.53, 7.96, 8.49], "O84": [10.8, 11.91, 3.81], "O85": [3.54, 11.6, 5.65], "O86": [11.29, 6.77, 0.47], "O87": [1.33, 0.75, 7.48], "O88": [7.07, 9.62, 1.88], "O89": [7.77, 0.34, 6.58], "O90": [7.76, 4.86, -0.12], "O91": [0.42, 8.12, 5.25], "O92": [6.01, 0.71, 8.83], "O93": [3.73, 9.47, 10.88], "O94": [9.95, 5.5, 10.23], "O95": [1.49, 3.3, 5.99], "O96": [6.71, 9.75, -0.85], "O97": [11.01, 3.4, 4.01], "O98": [6.22, 1.01, 4.32], "O99": [8.61, 6.21, 2.43], "O100": [5.6, 6.07, 6.63], "O101": [8.39, 10.16, 8.48], "O102": [2.1, 11.41, 1.05], "O103": [6.24, 3.32, 5.58], "O104": [7.49, 8.18, 6.09], "O105": [-1.85, 8.52, 3.77], "O106": [2.62, 7.84, 2.62], "O107": [5.87, 6.81, 10.77], "O108": [10.42, 1.79, 6.3], "O109": [4.63, 10.61, 2.49], "O110": [5.01, 8.07, 4.44]}}, "gap_in_hse06_ev": 5.25, "gap_in_r2scan_ev": 4.15, "levels": [{"charges": "0/−1", "above_valence_edge_in_hse06_ev": 4.74, "below_conduction_edge_in_hse06_ev": 0.5, "above_valence_edge_in_r2scan_ev": 3.91}, {"charges": "−1/−2", "above_valence_edge_in_hse06_ev": 4.83, "below_conduction_edge_in_hse06_ev": 0.41, "above_valence_edge_in_r2scan_ev": 4.07}, {"charges": "0/−2", "above_valence_edge_in_hse06_ev": 4.79, "below_conduction_edge_in_hse06_ev": 0.46, "above_valence_edge_in_r2scan_ev": 3.99}], "vertical_levels": [{"from_charge": "−1", "to_charge": "0", "above_valence_edge_in_hse06_ev": 3.44, "below_conduction_edge_in_hse06_ev": 1.8}, {"from_charge": "−1", "to_charge": "−2", "above_valence_edge_in_hse06_ev": 5.67, "below_conduction_edge_in_hse06_ev": -0.42, "notes_on_hse06": ["Here it lies within the conduction band."]}, {"from_charge": "−2", "to_charge": "−1", "above_valence_edge_in_hse06_ev": 3.69, "below_conduction_edge_in_hse06_ev": 1.56}], "u_by_charge_in_hse06_ev": {"−1": 0.09}, "states_in_hse06": [{"charge": "0", "unpaired_electrons": 0, "lowest_of_the_charges_tried_at_fermi_levels": "below 4.74 eV", "unpaired_electrons_tried_in_either_method": [0], "starts": {"HSE06": 1, "r²SCAN": 3}, "largest_force_ev_per_angstrom": 0.035}, {"charge": "−1", "unpaired_electrons": 1, "carriers": "bound", "lowest_of_the_charges_tried_at_fermi_levels": "above 4.74 eV and below 4.83 eV", "correction_included_in_hse06_ev": 0.08, "atoms_with_most_spin": [{"atom": "Hf14", "spin": 0.39, "bonds": "O at 1.95, O at 2.05, O at 2.07, O at 2.12, O at 2.21 Å"}], "other_minima": [{"uncorrected_energy_over_this_in_hse06_ev": 0.37, "unpaired_electrons": 1}, {"uncorrected_energy_over_this_in_hse06_ev": 0.57, "unpaired_electrons": 1}], "unpaired_electrons_tried_in_either_method": [1], "starts": {"HSE06": 6, "r²SCAN": 15}, "largest_force_ev_per_angstrom": 0.019, "relaxed_positions_of_atoms_that_moved_over_0.15_angstrom": {"Hf14": [5.94, 3.21, 3.71], "La37": [7.56, 2.06, 0.87], "O41": [5.72, 3.67, 1.72], "O46": [4.22, 15.62, 4.15], "O51": [5.66, 0.78, 1.22], "O73": [8.58, 5.26, 5.4], "O98": [6.06, 1.17, 4.01], "O103": [6.34, 3.12, 5.79], "O109": [4.61, 10.46, 2.55]}}, {"charge": "−2", "unpaired_electrons": 0, "carriers": "bound", "lowest_of_the_charges_tried_at_fermi_levels": "above 4.83 eV", "correction_included_in_hse06_ev": 0.3, "trapped_pairs": [{"what": "a pair of electrons", "mainly_on": [{"atom": "Hf14", "share": 0.29, "bonds": "O at 1.97, O at 2.07, O at 2.12, O at 2.12, O at 2.22 Å"}, {"atom": "Hf6", "share": 0.12, "bonds": "O at 1.99, O at 2.04, O at 2.13, O at 2.16, O at 2.20, O at 2.36 Å"}]}], "unpaired_electrons_tried_in_either_method": [0], "starts": {"HSE06": 1, "r²SCAN": 31}, "largest_force_ev_per_angstrom": 0.034, "relaxed_positions_of_atoms_that_moved_over_0.15_angstrom": {"Hf14": [6.06, 3.28, 3.77], "La25": [8.78, 1.12, 4.55], "La26": [11.1, 3.45, 7.72], "La34": [5.37, 0.72, 6.3], "La37": [7.56, 2.07, 0.89], "O41": [5.77, 3.71, 1.76], "O46": [4.31, 15.69, 4.18], "O51": [5.63, 0.78, 1.22], "O69": [8.18, 2.99, 3.22], "O73": [8.89, 5.14, 5.65], "O98": [6.12, 1.18, 4.0], "O103": [6.35, 3.0, 5.85], "O109": [4.59, 10.46, 2.56]}}]}